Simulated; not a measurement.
{"material": "AlN with B on 8.33% of the cation sites, with the dopants in quasi-random arrangement 3, stress-free", "series": ["AlN with 4 B on cation sites, in a cell of 48 formula units, stress-free: the dopants' arrangement changes", "AlN with 4 X on cation sites, in a cell of 48 formula units, with the dopants in quasi-random arrangement 3, stress-free: the element X changes", "AlN with n B on cation sites, in a cell of 48 formula units, with the dopants in quasi-random arrangement 3, stress-free: the number n changes"], "method": "Plane-wave PAW DFT in our DFT code, with static nuclei, in a neutral periodic cell of 48 formula units, Al44B4N48. Structures were searched with the learned potential PET-MAD, which also proposed the steps, and relaxed on r²SCAN+rVV10's forces at the k-point (¼, ¼, ¼). Values in r²SCAN, PBEsol and LDA are each relaxed again in that functional, on its own lattice, and HSE06's are single points on the r²SCAN+rVV10 structures. Energies, gaps and charges are taken on four k-points that include Γ, after a search for lower electronic states, which also tries spin in the main method, and in the others if the gap is narrow. A gap is between the last filled and the first empty level there, a defect's included. The smooth cutoff is centred at 570 eV, or 510 eV in HSE06. The cell's size and c/a are free, and it keeps its hexagonal shape. The cations are in one fixed quasi-random arrangement. Coordinations are Hoppe's effective ones, with their weighted bond lengths. The dopants' and vacancies' sites aren't searched again in the reversed state, so it can differ in energy. Uniform reversal is a climbing elastic band on which the columns of atoms along c are held in step. The atoms are otherwise free. A barrier is its top over the starting state. That top wasn't tested for a second unstable direction, so a lower way may lie beside it. The polarisation is half the charge that a reversal moves along c, by Berry phases. Those phases, and the images' and the reversed state's energies, are at (¼, ¼, ¼). The steepest slope is the field along c at which the band's own path would run downhill throughout. Nothing is relaxed in a field, so it only estimates the intrinsic coercive field. Real films switch by nuclei and moving walls, at lower fields. The free path holds no atoms, and its barrier depends on the cell's size. It was searched with PET-MAD, on which its way between the saddles rests. The other methods have only the saddle that is highest in the main one.", "known_errors": ["The checks against measurements give mean differences, for r²SCAN+rVV10 unless another method is named. Our marks were set beforehand. A value's is in brackets, and changes between compositions or stresses have to be within 50% of their size, with 80% going the right way.", "The polarisation, against the remanent one of AlScN, AlBN, AlYN, AlGdN, GaScN and ZnMgO films: 7% off on 15 values (mark 10%); the changes are 37% off; 6 of 6 go the right way. This met our marks.", "The steepest slope of a uniform reversal's energy against its polarisation, in stress-free cells, against alloy films' coercive fields: 4.0 times as large on 9 values (mark 50%). This missed our marks. In clamped AlScN it's 6 times. Films switch by nuclei and moving walls.", "That slope's relative changes, against those of coercive fields: the changes are 39% off; 12 of 14 go the right way. This met our marks.", "Barriers have no measured values. Other dopants weren't checked, nor the effects of vacancies.", "VASP's r²SCAN+rVV10 differs by 1% on 6 barriers (of 228 meV per formula unit on average).", "In undoped crystals, on 24 barriers (of 409 meV per formula unit on average), the differences from the RPA are 3% for r²SCAN+rVV10, 4% for r²SCAN, 8% for PBEsol, 4% for LDA and 2% for HSE06.", "The free path is searched twice, the second time harder, and the lower sound one is kept. ", "Our DFT code warns that the Berry phases' mesh is coarse, but 2×2×4 k-points changed 7 polarisations by 0.2% at most.", "Another quasi-random arrangement of the dopants changed 12 uniform barriers by 4% on average, and 19 meV per formula unit at most."], "starting_state": {"r²SCAN+rVV10": {"a_A": 3.062, "c_A": 4.906, "c_over_a": 1.603, "mean_u": 0.3813, "least_and_most_buckling_of_a_column_A": [0.53, 0.71], "volume_per_cation_site_A3": 19.91, "by_element": {"Al": {"coordination": 4.0, "bond_A": 1.882, "bader_charge_e": 2.5}, "B": {"coordination": 3.9, "bond_A": 1.663, "bader_charge_e": 2.18}, "N": {"coordination": 3.8, "bond_A": 1.851, "bader_charge_e": -2.47}}}, "gap_eV": {"r²SCAN+rVV10": 4.97, "HSE06": 5.72}}, "uniform_reversal": {"by the layered hexagonal structure": {"motion": "Each buckled layer flattens, and buckles the other way.", "barrier_meV_per_formula_unit": {"r²SCAN+rVV10": 280.1, "r²SCAN": 287.2, "PBEsol": 251.7, "LDA": 253.7, "HSE06": 280.2}, "polarisation_uC_per_cm2": {"r²SCAN+rVV10": 139.1, "r²SCAN": 138.9, "PBEsol": 138.0, "LDA": 140.2}, "steepest_slope_as_a_field_there_and_back_MV_per_cm": {"r²SCAN+rVV10": [33.7, 33.6], "r²SCAN": [34.4, 34.5], "PBEsol": [30.5, 30.3], "LDA": [31.3, 31.1]}, "reversed_state's_energy_meV_per_formula_unit": {"r²SCAN+rVV10": 1.1, "r²SCAN": 1.1, "PBEsol": 1.1, "LDA": 1.1}, "r²SCAN+rVV10": {"anions'_mean_travel_against_the_cations_A": 1.165, "effective_charge_of_an_anion_over_that_travel_e": -2.97, "images": {"charge_switched_uC_per_cm2": [0.0, 8.1, 19.2, 35.8, 60.2, 94.7, 136.6, 182.7, 216.9, 241.4, 258.3, 270.0, 278.3], "energy_meV_per_formula_unit": [0.0, 18.4, 63.5, 130.3, 204.3, 262.0, 280.5, 260.3, 206.2, 134.6, 67.9, 20.0, 1.1], "largest_force_left_eV_per_A": 0.07}}, "top": {"r²SCAN+rVV10": {"a_A": 3.203, "c_A": 4.282, "c_over_a": 1.337, "mean_u": 0.4978, "least_and_most_buckling_of_a_column_A": [0.01, 0.02], "volume_per_cation_site_A3": 19.02, "by_element": {"Al": {"coordination": 4.3, "bond_A": 1.919, "bader_charge_e": 2.52}, "B": {"coordination": 2.9, "bond_A": 1.564, "bader_charge_e": 2.24}, "N": {"coordination": 3.7, "bond_A": 1.849, "bader_charge_e": -2.5}}}, "gap_eV": {"r²SCAN+rVV10": 3.65, "HSE06": 4.39}}}}, "lowest_free_path_found": {"search": "PET-MAD relaxed 10 paths, towards 1 reversed state. The one that was kept, by its r²SCAN+rVV10 top, began as the route by the layered hexagonal structure, taken by single columns. It has 24 high summits in PET-MAD, of which r²SCAN+rVV10 refined 1.", "barrier_meV_per_formula_unit": {"r²SCAN+rVV10": 87.5, "r²SCAN": 84.0, "PBEsol": 85.9, "LDA": 89.4, "HSE06": 84.9}, "r²SCAN+rVV10": {"barrier_eV_per_cell": 4.2, "barrier_over_the_lowest_uniform_one": 0.31, "columns_at_the_top": {"under a fifth of the way": 10, "on their way": 1, "over four fifths of the way": 13}}, "top": {"r²SCAN+rVV10": {"a_A": 3.069, "c_A": 4.979, "c_over_a": 1.622, "mean_u": 0.518, "least_and_most_buckling_of_a_column_A": [-0.73, 0.62], "volume_per_cation_site_A3": 20.31, "by_element": {"Al": {"coordination": 3.9, "bond_A": 1.877, "bader_charge_e": 2.5}, "B": {"coordination": 3.9, "bond_A": 1.658, "bader_charge_e": 2.18}, "N": {"coordination": 3.8, "bond_A": 1.846, "bader_charge_e": -2.47}}}, "gap_eV": {"r²SCAN+rVV10": 4.54, "HSE06": 5.27}}}, "changes": {"from": "AlN with B on 8.33% of the cation sites, stress-free", "the barrier to uniform reversal by the layered hexagonal structure, in meV per formula unit": {"r²SCAN+rVV10": 8.9, "r²SCAN": 9.1, "PBEsol": 8.0, "LDA": 7.8, "HSE06": 9.0, "methods_agree_on_the_sign": "yes"}, "the barrier on the lowest free path found, in meV per formula unit": {"r²SCAN+rVV10": 2.5, "r²SCAN": 2.8, "PBEsol": 2.4, "LDA": 2.4, "HSE06": 3.0, "methods_agree_on_the_sign": "yes"}, "the polarisation that reverses by the layered hexagonal structure, in μC/cm²": {"r²SCAN+rVV10": 0.2, "r²SCAN": 0.3, "PBEsol": 0.3, "LDA": 0.3, "methods_agree_on_the_sign": "too close to tell"}}, "r²SCAN+rVV10_structure_at_the_top_by_the_layered_hexagonal_structure": {"cell_A": [[9.608, 0.0, 0.0], [0.0, 11.094, 0.0], [0.0, 0.0, 8.565]], "fractional_positions": {"Al": "0.9974 0.9963 0.9677; 0.1678 0.2522 0.9762; 0.0082 0.1593 0.2205; 0.1694 0.4252 0.2213; 0.0153 0.9968 0.4718; 0.1708 0.2449 0.4669; 0.0009 0.1653 0.7207; 0.1667 0.4167 0.7207; 0.9975 0.5018 0.9748; 0.1685 0.7521 0.9616; 0.0069 0.6733 0.2196; 0.0011 0.5021 0.4664; 0.1752 0.7590 0.4758; 0.9991 0.6689 0.7200; 0.1718 0.9194 0.7265; 0.3322 0.9972 0.9689; 0.5015 0.2423 0.9775; 0.3281 0.1547 0.2156; 0.4936 0.4205 0.2204; 0.4952 0.2430 0.4658; 0.3340 0.1624 0.7294; 0.4981 0.4136 0.7219; 0.3339 0.5082 0.9675; 0.5015 0.7558 0.9647; 0.4885 0.9157 0.2228; 0.3322 0.5058 0.4746; 0.4906 0.7562 0.4763; 0.3331 0.6695 0.7195; 0.5025 0.9227 0.7229; 0.8313 0.2403 0.9746; 0.6650 0.1588 0.2285; 0.8332 0.4138 0.2201; 0.6605 0.9998 0.4685; 0.8348 0.2486 0.4672; 0.6666 0.1616 0.7139; 0.8321 0.4152 0.7215; 0.6648 0.4989 0.9750; 0.8272 0.7561 0.9762; 0.6573 0.6669 0.2210; 0.8360 0.9172 0.2311; 0.6631 0.4994 0.4666; 0.8338 0.7499 0.4642; 0.6658 0.6678 0.7197; 0.8314 0.9187 0.7099", "B": "0.1790 0.9115 0.2113; 0.3309 0.9971 0.4769; 0.3341 0.6787 0.2212; 0.6673 0.9980 0.9753", "N": "0.0300 0.9795 0.2204; 0.1712 0.2534 0.2239; 0.0015 0.1639 0.4635; 0.1692 0.4158 0.4664; 0.9987 0.9998 0.7177; 0.1683 0.2491 0.7171; 0.0034 0.1635 0.9757; 0.1674 0.4197 0.9736; 0.9987 0.5030 0.2193; 0.1900 0.7626 0.2215; 0.0049 0.6716 0.4616; 0.1950 0.9301 0.4859; 0.9988 0.5012 0.7198; 0.1624 0.7515 0.7146; 0.9991 0.6713 0.9759; 0.1611 0.9143 0.9504; 0.3104 0.9840 0.1951; 0.4960 0.2456 0.2201; 0.3329 0.1389 0.4669; 0.4932 0.4132 0.4631; 0.3395 0.0000 0.7464; 0.5002 0.2472 0.7211; 0.3316 0.1668 0.9755; 0.4977 0.4133 0.9771; 0.3294 0.5342 0.2178; 0.4747 0.7432 0.2195; 0.3330 0.6684 0.4896; 0.4692 0.9281 0.4660; 0.3339 0.4984 0.7222; 0.5039 0.7570 0.7195; 0.3353 0.6737 0.9484; 0.5283 0.9277 0.9774; 0.6618 0.9925 0.2473; 0.8343 0.2428 0.2164; 0.6666 0.1700 0.4682; 0.8335 0.4163 0.4681; 0.6666 0.9980 0.6934; 0.8329 0.2473 0.7234; 0.6658 0.1389 0.9722; 0.8308 0.4119 0.9715; 0.6651 0.4988 0.2221; 0.8301 0.7503 0.2168; 0.6613 0.6710 0.4652; 0.8424 0.9166 0.4652; 0.6640 0.4996 0.7175; 0.8323 0.7514 0.7217; 0.6636 0.6662 0.9735; 0.8100 0.9311 0.9739"}}, "run_times": ["one route's r²SCAN+rVV10 relaxations and elastic bands in our DFT code, with starts and steps from PET-MAD (96 atoms): 256 s on 16 vCPUs (AMD EPYC).", "a search for paths with PET-MAD, and its r²SCAN+rVV10 saddles in our DFT code (96 atoms): 5,171 s on 8 vCPUs (Intel Xeon).", "a search for paths with PET-MAD, and its r²SCAN+rVV10 saddles in our DFT code (96 atoms): 4,620 s on 16 vCPUs (Intel Xeon).", "r²SCAN+rVV10 single points in our DFT code, with a search for lower electronic states and Bader charges (96 atoms): 862 s on 8 vCPUs (Intel Xeon).", "the phases, bands and saddle relaxed again in r²SCAN, in our DFT code, with steps from PET-MAD (96 atoms): 281 s on 8 vCPUs (AMD EPYC).", "r²SCAN single points in our DFT code, with a search for lower electronic states (96 atoms): 61 s on 8 vCPUs (AMD EPYC).", "the phases, bands and saddle relaxed again in PBEsol, in our DFT code, with steps from PET-MAD (96 atoms): 341 s on 8 vCPUs (Intel Xeon).", "PBEsol single points in our DFT code, with a search for lower electronic states (96 atoms): 140 s on 8 vCPUs (Intel Xeon).", "the phases, bands and saddle relaxed again in LDA, in our DFT code, with steps from PET-MAD (96 atoms): 671 s on 8 vCPUs (Intel Xeon).", "LDA single points in our DFT code, with a search for lower electronic states (96 atoms): 66 s on 8 vCPUs (Intel Xeon).", "HSE06 single points in our DFT code, with a search for lower electronic states (96 atoms): 537 s on 16 vCPUs (AMD EPYC).", "r²SCAN+rVV10 single points in our DFT code, with a search for lower electronic states and Berry phases (96 atoms): 61 s on 16 vCPUs (AMD EPYC).", "r²SCAN single points in our DFT code, with a search for lower electronic states and Berry phases (96 atoms): 90 s on 8 vCPUs (AMD EPYC).", "PBEsol single points in our DFT code, with a search for lower electronic states and Berry phases (96 atoms): 81 s on 8 vCPUs (Intel Xeon).", "LDA single points in our DFT code, with a search for lower electronic states and Berry phases (96 atoms): 181 s on 8 vCPUs (Intel Xeon)."]}